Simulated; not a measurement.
{"formula": "Ca2Zn4AlSi3", "space_group": "P-4m2", "property": "electric field gradients and quadrupole couplings", "method": {"name": "r²SCAN", "program": "dft", "known_error": "In our tests on 74 crystals, 83 quadrupole couplings of various elements lay typically 10% from the measured ones, and within 25% four times in five, though small ones can be far off."}, "notes": ["The gradients are for atoms at rest. Vzz is the tensor's principal value of largest size. A coupling is the size of eQVzz/h, for the isotope's tabulated quadrupole moment Q (Stone, IAEA, INDC(NDS)-0833, 2021). A site's number counts its element's sites in the structure's order."], "caution": "Some of these results are doubtful; see the notes after them.", "structure": {"cell": {"a": 4.106, "c": 10.67}, "sites": [["Ca", "2g", 0, 0.5, 0.2426], ["Zn", "1a", 0, 0, 0], ["Zn", "1b", 0.5, 0.5, 0], ["Zn", "2g", 0, 0.5, 0.6414], ["Al", "1c", 0.5, 0.5, 0.5], ["Si", "1d", 0, 0, 0.5], ["Si", "2g", 0, 0.5, 0.8647]], "relaxed_in": "r²SCAN", "starting_structure": "a calculated one from the Alexandria database"}, "values": {"sites": {"Ca": {"Vzz_1e21_V_per_m2": 1.26, "asymmetry": 0.53, "isotope": "43Ca", "quadrupole_coupling_size_MHz": 1.24, "highest_NQR_line_MHz": 0.258}, "Zn1": {"Vzz_1e21_V_per_m2": -2.5, "asymmetry": 0.0, "isotope": "67Zn", "quadrupole_coupling_size_MHz": 7.38, "highest_NQR_line_MHz": 2.21}, "Zn2": {"Vzz_1e21_V_per_m2": -2.98, "asymmetry": 0.0, "isotope": "67Zn", "quadrupole_coupling_size_MHz": 8.78, "highest_NQR_line_MHz": 2.64}, "Zn3": {"Vzz_1e21_V_per_m2": 2.79, "asymmetry": 0.98, "isotope": "67Zn", "quadrupole_coupling_size_MHz": 8.24, "highest_NQR_line_MHz": 2.19}, "Al": {"Vzz_1e21_V_per_m2": -3.12, "asymmetry": 0.0, "Vzz_axis": "along c", "isotope": "27Al", "quadrupole_coupling_size_MHz": 11.0, "highest_NQR_line_MHz": 3.31}, "Si1": {"Vzz_1e21_V_per_m2": -2.42, "asymmetry": 0.0}, "Si2": {"Vzz_1e21_V_per_m2": 0.3, "asymmetry": 0.91}}}, "ground_state": {"method": "r²SCAN", "program": "dft", "energy_above_hull_meV_per_atom": 21, "magnetic_order": "none"}, "notes_on_the_results": {"notes": ["By Löwdin's projections, Al's p orbital along the axis of Vzz holds 1.15 electrons, and the two across it 0.75 each on average. These counts move charge from anions to cations, so they compare only between sites with like neighbours, and to about 0.03 electron. In our tests such counts followed large changes of a gradient, but not always those of about 10%.", "At Ca, Zn1, Zn2, Zn3, Si1 and Si2, a coarser mesh of k-points may change the gradient by up to a quarter, or by 0.04 × 10²¹ V/m² where it is small.", "Where the asymmetry is near 1, Vzz's sign and axis say little."]}, "run_times": {"this_property": ["r²SCAN single point with electric field gradients (10 atoms, 2,250 k-points): 24 s on 16 vCPUs (AMD EPYC).", "r²SCAN single point with electric field gradients (10 atoms, 968 k-points): 33 s on 4 vCPUs (AMD EPYC).", "r²SCAN single point (10 atoms, 486 k-points): 27 s on 4 vCPUs (AMD EPYC).", "Together these used 10 vCPU-minutes."]}}